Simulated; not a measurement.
{"formula": "KNaLaNbO5", "space_group": "P4/nmm", "property": "point defect", "of": {"defect": "Pm on Na's site"}, "method": {"name": "DD-RSH-CAM supercell at one k-point, with the atoms held where r²SCAN left them after a search in PBEsol, and corrected for its size, with the 4f electrons of Pm held in the core, as many as Pm³⁺ has", "program": "VASP 6.6.1, with our DFT code for the band gap and the permittivities, and pydefect 0.10.1 for the correction", "known_error": "This sort of defect wasn't checked systematically, but donors' levels deeper than 0.1 eV were 0.4 eV from measured ones on average, and anion vacancies' 0.2 eV; any level at which the 4f shell of Pm gains or loses an electron is missing, and so is any charge that needs one."}, "notes": ["Charges from +2 to −4 were calculated, in a supercell of 72 atoms whose images lie 11.6 Å apart. There, at one mean-value k-point, away from Γ, VASP relaxed 31 defect structures with PBEsol, and then, with r²SCAN, the best at each charge that the defect held. A relaxation stops, often at its first step in the second functional, once it is predicted to gain under 4 meV more in the first or 8 meV in the second, and that gain is counted. One that runs out of steps may have up to 50 meV left. The size correction (after Kumagai and Oba) uses a static permittivity of 13.7 to 13.9 by axis.", "Each charge's spin was chosen at a k-point that splits degenerate levels, and in PBEsol unless another came close there, so a higher one may be the true one. Only the nearest neighbours are listed, so longer bonds may be left out.", "The remaining notes are on the crystal's structure and ground state.", "In a wide-gap oxide of Ti, V, Nb, Ta, Mo or W, the gap in r²SCAN is typically 0 to 15% below the measured edge of absorption, by our tests."], "caution": "Some of these results are doubtful; see the notes after them.", "structure": {"origin_choice": 2, "cell": {"a": 5.796, "c": 8.271}, "sites": [["K", "2a", 0.75, 0.25, 0], ["Na", "2c", 0.25, 0.25, 0.2413], ["La", "2b", 0.75, 0.25, 0.5], ["Nb", "2c", 0.25, 0.25, 0.747], ["O", "2c", 0.25, 0.25, 0.9686], ["O", "8j", 0.0216, 0.0216, 0.6762]], "relaxed_in": "r²SCAN", "starting_structure": "a measured one from the Crystallography Open Database"}, "values": {"host_band_gap_eV": 6.76, "stable_charges": [2, 1, 0, -2], "further_charges_may_be_stable": true, "transition_levels": [{"charges": "+2/+1", "above_valence_band_eV": 5.52, "below_conduction_band_eV": 1.24}, {"charges": "+1/0", "above_valence_band_eV": 6.02, "below_conduction_band_eV": 0.75}, {"charges": "0/-2", "above_valence_band_eV": 6.44, "below_conduction_band_eV": 0.32}]}, "ground_state": {"method": "r²SCAN", "program": "our DFT code", "energy_above_hull_meV_per_atom": 0, "magnetic_order": "none"}, "notes_on_the_results": {"notes": ["VASP then ran DD-RSH-CAM on seven of the defect's structures and on the perfect cell, with the atoms held. Those are the states that were stable in r²SCAN or might become so, and the hybrid hasn't tested any other charge. The valence-band top is the perfect cell's highest level, moved by r²SCAN's step from its k-point to the true top, and the gap of 6.8 eV is DD-RSH-CAM's by our DFT code. DD-RSH-CAM's share of exact exchange falls from 100% at short range to 30% at long range, which is the inverse of the crystal's electronic permittivity, and is half way between at 0.4 Å. Where a band edge is made of d levels whose shell isn't full, DD-RSH-CAM's gap can be far too wide: by 1 to 3 eV in the monoxides from MnO to NiO (Liu et al., 2020, J. Phys.: Condens. Matter 32, 015502). In our tests it is 0.7 eV too wide in TiO₂, whose shell is empty, and in LiCoO₂, whose cobalt has no moment, it is 6.5 eV where HSE06 gives 4.2.", "A charge of −3 isn't counted, since its last carriers may belong to the host, and stay near the defect only in so small a cell. But it may be a real state of the defect.", "As the Fermi level rises through the gap, the defect's charge seems to go from +2 to +1, then 0, then −2, then −3. (+2/+1) lies 5.52 eV above the valence-band top and 1.24 eV below the conduction-band bottom. (+1/0) lies 6.02 eV above the valence-band top and 0.75 eV below the conduction-band bottom. (0/−2) lies 6.44 eV above the valence-band top and 0.32 eV below the conduction-band bottom. It takes more than one electron at once, but there the charge −1 lies 0.07 eV higher, so near that a negative U isn't shown. (−2/−3) isn't settled, and came out 6.53 eV above the valence-band top and 0.23 eV below the conduction-band bottom.", "Counting from the valence-band top, the study from r²SCAN's energies, in HSE06's gap of 5.1 eV, has (+2/+1) at 4.15 eV; (+1/0) at 4.51 eV. That puts (+2/+1) 0.91 eV and (+1/0) 0.56 eV below HSE06's conduction-band bottom.", "At a charge of +2, it has 5 O at 2.21 to 2.27 Å, where Na had 5 O at 2.25 to 2.33 Å. At a charge of +1, with one unpaired electron and 49% of the atoms' spin on one Pm and one Nb, it has 5 O at 2.27 Å, where Na had 5 O at 2.25 to 2.33 Å. At a charge of 0, it has 5 O at 2.26 to 2.29 Å, where Na had 5 O at 2.25 to 2.33 Å. At a charge of −2, with two unpaired electrons and 76% of the atoms' spin on two Nb, it has 5 O at 2.26 Å, where Na had 5 O at 2.25 to 2.33 Å. At a charge of −3, with three unpaired electrons and 72% of the atoms' spin on three Nb, it has 5 O at 2.22 to 2.26 Å, where Na had 5 O at 2.25 to 2.33 Å.", "At a charge of −1, DD-RSH-CAM leaves a force of 3.0 eV/Å, net of any in the perfect cell, on an atom of a localised state that misses being stable by 0.07 eV, so that state might gain up to some tenths of an eV by relaxing.", "The 4f electrons of Pm are held in the core, so any band edge, level or trapping that they would bring is left out. Much of the conduction-band bottom lies on La, whose 4f levels r²SCAN misplaces, so the defect's levels are less sure than usual. That near the conduction-band bottom, and at so high a charge, (−2/−3) may not lie in the gap at all, given the error of the correction for the cell's size.", "In the study in r²SCAN, the last electron at a charge of −2 is bound hardly more deeply, if at all, than one that traps itself in the perfect crystal, which gains 0.66 eV with its self-interaction avoided. So it may belong or pass to the host, and that charge may not be stable."]}, "run_times": {"this_property": ["Our DFT code, r²SCAN DFPT permittivity and Born charges with their ground state (18 atoms, 36 k-points, further k-points of its own for the field's response): 12 s on 16 vCPUs (AMD EPYC).", "Our DFT code, RPA@r²SCAN dielectric matrix at one q-point with its ground state (18 atoms, 2 k-points, 1,159 empty bands, 150 eV screening cutoff): 23 s on 16 vCPUs (AMD EPYC).", "Our DFT code, DD-RSH-CAM single point (18 atoms, 32 k-points): 48 s on 16 vCPUs (AMD EPYC).", "Our DFT code, r²SCAN single point (18 atoms, 36 k-points): 7 s on 4 vCPUs (Intel Xeon 6975P-C).", "Our DFT code, HSE06 single point (18 atoms, 32 k-points): 42 s on 16 vCPUs (AMD EPYC).", "Our DFT code, r²SCAN single point with band energies (18 atoms, 64 k-points, bands at 4 k-points): 12 s on 4 vCPUs (AMD EPYC).", "Our DFT code, r²SCAN DFPT Γ-point phonons, permittivity and Born charges with their ground state (18 atoms, 36 k-points, further k-points of its own for the field's response): 37 s on 16 vCPUs (AMD EPYC).", "pydefect, finite-size charge corrections, 38 runs: 2 to 3 s each on 4 vCPUs (AMD EPYC), summing to 87 s.", "Its runs, timed or not, include those on the perfect crystal, and the semilocal search for the defect's structures."]}}